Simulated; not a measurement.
{"formula": "Y3CoTe", "space_group": "P2_1/m", "property": "magnetic ground state among collinear orders", "method": {"name": "r²SCAN+rVV10", "program": "dft", "known_error": "On metals of V to Ni other than oxides and halides in our tests, it told rightly whether a magnet has a net moment or is an antiferromagnet in 82 of 96, made strong magnets' net moments 14% too large on average, and gave moments to 13 of 22 that have no magnetic order. Its competing phases and elements may have used any of our builds. Put on one zero, their energies agreed within 0.13 meV per atom in nine of ten, but about one magnetic run in fifty ended in another state."}, "notes": ["The moments are spins alone, and a site's is that within a sphere whose radius is about 0.4 of its atom's shortest bond.", "A label such as Y1 counts that element's sites, in the structure's order.", "The values with spin–orbit coupling rest on a further run, with no atom moved and the spins started along c. All the others leave it out.", "Plain r²SCAN's moments in the antiferromagnetic metals that we tested were about right where the measured ones are large, but 1 to 2 μB too high where those are about 2 μB or less. Plain r²SCAN also gives moments, small or large, to many metals that have no magnetic order."], "caution": "Some of these results are doubtful; see the notes after them.", "structure": {"cell": {"a": 8.191, "b": 3.948, "c": 8.443, "beta": 107.65}, "sites": [["Y", "2e", 0.0624, 0.25, 0.2353], ["Y", "2e", 0.313, 0.25, 0.9344], ["Y", "2e", 0.6804, 0.25, 0.4055], ["Co", "2e", 0.0522, 0.25, 0.5591], ["Te", "2e", 0.6225, 0.25, 0.7609]], "relaxed_in": "r²SCAN+rVV10", "starting_structure": "a calculated one from the Alexandria database"}, "values": {"magnetic_order": "antiferromagnetic", "kind_of_order_is_decided_in_this_method": true, "net_moment_μB_per_formula_unit": 0.0, "site_moments_μB": {"Y1": [0.03, -0.03], "Y2": [0.04, -0.04], "Y3": [0.12, -0.12], "Co": [1.5, -1.5]}, "with_spin_orbit": {"sizes_of_spin_moments_μB": {"Co": 1.49}}, "without_it_on_the_same_k_points": {"sizes_of_spin_moments_μB": {"Co": 1.5}}, "list_of_orders": [{"order": "spins opposed in none of the Co–Co pairs at 2.27 Å, none at 7.89 Å and all at 7.99 Å", "energy_meV_per_magnetic_atom": -1.1}, {"order": "parallel spins", "energy_meV_per_magnetic_atom": 0}, {"order": "the ground state's order (spins opposed in none of the Co–Co pairs at 2.27 Å, all at 7.89 Å and all at 7.99 Å)", "energy_meV_per_magnetic_atom": 0.1}, {"order": "spins opposed in none of the Co–Co pairs at 2.27 Å, all at 7.89 Å and none at 7.99 Å", "energy_meV_per_magnetic_atom": 9.5}, {"order": "spins opposed in all of the Co–Co pairs at 2.27 Å, all at 7.89 Å and none at 7.99 Å (0.4 μB on Co)", "energy_meV_per_magnetic_atom": 148}]}, "ground_state": {"method": "r²SCAN+rVV10", "program": "dft", "energy_above_hull_meV_per_atom": 30}, "notes_on_the_results": {"notes": ["By their coarse meshes of k-points, the list's energies can be several meV off.", "Spins are parallel out to 7.90 Å, and opposed in all of the Co–Co pairs at 7.95 Å and in all at 7.99 Å. The spins form alternating (1 0 −1) layers, 6.7 Å apart.", "This is the lowest state found from 11 collinear starts. The list's distances and energies, per Co, are from rougher runs with fewer k-points, on the structure relaxed from parallel spins. With the two compared states relaxed and with the full k-points, this state lies 13.2 meV per Co below parallel spins. The order that is lowest in the list has no final run to set against this one, so the pattern of the opposed spins is in doubt. The list leaves out further states, from +74 up.", "This order ends lower than in the list, after a relaxation that strains the crystal by up to 2.3% and shifts atoms by up to 0.06 Å."]}}